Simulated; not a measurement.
{"material": "amorphous SiO₂/largely crystalline HfO₂ with an oxide layer of 75% Th and 25% B", "family": "dipole layers between amorphous silica and largely crystalline hafnia", "design": {"dopant": "B", "codopant": "Th", "share": 75}, "added_cations_1e14_per_cm2": {"B": 1.81, "Th": 5.44}, "method": "Learned potentials made this structure. NEP89 quenched the two films, and PET-MAD relaxed them, and then, with every mass set to 25 u, melted the middle of the stack at 5000 K, held it at 3200 K for 4.5 ps, cooled it to 1400 K in 9 ps and then to 100 K, and relaxed it. r²SCAN at 500 eV (PAW, Γ point, dipole correction) then relaxed it for up to 12 steps, towards 0.12 eV/Å. Atoms tagged 0 stayed where the potentials put them, and those tagged 2 moved as one body. The undoped stacks' and crystalline oxides' values were calculated beforehand in the DFT code, with the same PAW files. A threshold shift is the vacuum step of a blank, which is the same stack with a layer of HfO₂, less this stack's.", "check_against_measurements": "This method missed its check: for six elements, differences between mean shifts were 0.32 V off, where 0.25 was allowed and predicting no change gives 0.44. That supports a large change's direction, and not its size. The other quantities are unchecked. No measured shift was compared for B. No measured shift was compared for Th.", "limits": "There is no silicon channel, gate metal or fixed charge, and the layer was put at the interface by hand. The potentials have no explicit long-range electrostatics. PET-MAD's energies favour large dipoles more than r²SCAN's do, so it probably exaggerates differences between layers. The slab's free faces can set its gap. The melt's height is fixed by an assumed volume for each oxide, which the added thickness mostly repeats.", "note": "This is one small glass. Its step scatters from glass to glass by 0.6 to 1.2 V, depending on the layer, so only the mean of many is a prediction. A state's shares are as the DFT code divides it among the atoms, and another division would give other shares.", "zero_of_the_shifts": "The blank only adds HfO₂ to HfO₂, which should shift nothing, yet its vacuum step lies 0.26 ± 0.05 V from that of the stack with no layer, for an unknown cause. So the zero of these shifts is unsure by about that much, and those from the blank were mostly more negative than the measured ones.", "threshold_shift_of_all_cells_V": {"mean": -0.376, "standard_error": 0.064, "cells": 128, "mean_from_the_stack_with_no_layer": -0.111}, "r2SCAN": {"vacuum_step_hafnia_less_silica_eV": -0.442, "slab_gap_eV": 2.637, "highest_filled_state_shares": {"O": 0.94, "Si": 0.01, "Hf": 0.04, "Th": 0.01, "B": 0.0}, "lowest_empty_state_shares": {"O": 0.49, "Si": 0.51, "Hf": 0.0, "Th": 0.0, "B": 0.0}, "threshold_shift_V": -1.416, "largest_force_left_eV_per_angstrom": 0.309, "dopants": {"B": {"effective_coordination_number": 2.98, "oxygen_bond_angstrom": 1.365, "share_of_its_oxygens_on_Si": 0.5, "share_of_its_oxygens_on_Hf": 0.17}, "Th": {"effective_coordination_number": 5.43, "oxygen_bond_angstrom": 2.315, "share_of_its_oxygens_on_Si": 0.4, "share_of_its_oxygens_on_Hf": 0.57}}, "Si_O_Si_bridges": 40, "oxygens_on_one_Si": 15, "O_O_bonds": 0}, "structure_from_the_learned_potentials": {"cell_angstrom": [10.5, 10.5, 30.0], "elements": "O O Si O Si O O O O O Si Si O O O O O O O Si O O Si O O O O O Si O O O O Si O Si O Si O O Si O O O Si O O O Si O Si Si Si Si Si O O O O O O O O O Si Si Si Si O Si O Si Hf O O O Hf Hf O O O O O O Hf Hf O O O O O O O O O O O O O O O Hf Hf O O Hf Hf O O Hf Hf O O O Hf O O Hf Hf Hf O Hf O O O O O Hf O O Hf Hf O Hf O O O O Hf Hf O O Hf Hf Th O O O O O O O O O B Th O O Th O O Th B Th O Th O", "tags": "00010011011110000011101100110101000001010110010010111111110011111000000011221221212122212111122122222211211112222122112211212112221121111212111211111111111111111111111", "positions_angstrom": [[3.497, 2.172, 6.558], [4.709, 10.22, 8.885], [0.591, 2.062, 8.92], [7.472, 2.596, 9.626], [2.102, 1.363, 6.568], [1.678, 7.81, 5.46], [8.392, 1.518, 13.066], [4.129, 5.108, 12.868], [9.574, 1.588, 8.576], [8.737, 0.406, 10.714], [6.744, 3.959, 10.067], [1.418, 2.09, 14.19], [5.355, 3.771, 10.901], [1.025, 2.388, 5.902], [9.637, 4.157, 6.651], [4.038, 8.484, 6.112], [7.383, 0.137, 8.527], [5.687, 0.768, 6.718], [4.647, 7.993, 11.252], [3.983, 4.53, 11.378], [10.476, 4.628, 11.192], [10.448, 8.305, 9.193], [4.605, 1.004, 9.887], [0.746, 3.14, 13.112], [1.365, 6.654, 7.84], [8.922, 6.267, 8.271], [7.771, 4.679, 11.11], [2.283, 7.823, 10.115], [2.509, 8.99, 6.218], [1.449, 2.693, 15.701], [2.26, 10.498, 5.693], [3.309, 0.926, 10.861], [4.19, 7.248, 8.488], [8.236, 1.189, 9.395], [9.948, 6.637, 5.925], [6.011, 10.142, 7.859], [7.526, 5.428, 6.231], [3.845, 7.275, 10.091], [5.747, 3.474, 6.632], [9.147, 6.799, 10.968], [4.978, 2.168, 7.172], [5.473, 7.828, 19.999], [0.566, 0.744, 14.17], [4.911, 2.234, 8.815], [9.001, 5.64, 6.779], [0.954, 8.03, 20.241], [5.216, 6.1, 6.592], [1.629, 1.094, 8.116], [1.034, 3.412, 11.553], [0.963, 3.523, 8.28], [9.106, 5.296, 11.768], [9.493, 7.087, 9.483], [3.208, 0.472, 12.465], [5.121, 5.083, 14.21], [9.495, 5.749, 14.97], [2.598, 3.705, 11.286], [3.763, 5.691, 10.316], [2.256, 1.678, 18.341], [6.573, 4.87, 8.685], [2.074, 9.091, 7.77], [4.734, 0.507, 16.977], [5.886, 0.888, 10.886], [4.112, 4.913, 15.452], [0.706, 2.186, 10.526], [8.474, 0.105, 12.299], [6.244, 4.941, 7.078], [4.938, 7.596, 7.12], [1.471, 7.997, 8.766], [6.199, 8.6, 7.392], [1.042, 6.544, 6.241], [1.518, 5.007, 5.958], [0.704, 3.779, 6.677], [9.955, 3.279, 20.51], [1.161, 10.245, 16.652], [6.375, 6.545, 22.725], [9.875, 4.022, 22.535], [6.289, 2.707, 20.439], [8.124, 5.429, 23.017], [8.12, 9.308, 24.471], [8.889, 9.465, 16.552], [6.374, 4.02, 22.533], [8.224, 2.491, 20.893], [2.874, 6.544, 22.726], [6.884, 6.228, 17.653], [4.624, 5.43, 23.017], [1.123, 0.182, 23.003], [8.127, 6.87, 24.537], [9.939, 3.226, 18.433], [9.873, 1.301, 22.717], [3.669, 7.261, 18.105], [7.002, 9.293, 18.231], [8.982, 7.236, 15.383], [3.885, 4.624, 18.336], [4.622, 9.309, 24.475], [4.624, 6.869, 24.54], [1.138, 0.149, 20.931], [6.371, 9.273, 22.521], [4.622, 4.056, 24.486], [9.874, 6.547, 22.715], [4.622, 1.614, 24.532], [9.874, 9.276, 22.519], [6.375, 8.019, 24.108], [7.913, 0.632, 17.601], [5.024, 9.431, 15.306], [2.874, 9.27, 22.521], [8.281, 7.746, 17.396], [0.544, 1.652, 17.298], [4.18, 2.686, 20.415], [6.965, 9.926, 12.42], [1.123, 5.43, 23.016], [9.874, 8.017, 24.102], [1.125, 4.056, 24.488], [1.123, 1.613, 24.534], [1.44, 2.74, 20.549], [2.874, 8.019, 24.108], [2.873, 1.296, 22.716], [6.762, 0.588, 15.752], [2.798, 1.126, 20.131], [9.874, 2.763, 24.115], [6.374, 2.762, 24.113], [6.172, 3.887, 14.14], [9.993, 9.627, 20.245], [8.123, 4.055, 24.489], [9.029, 5.064, 20.116], [2.872, 4.02, 22.532], [4.214, 5.64, 20.748], [1.506, 5.4, 18.601], [4.622, 0.18, 23.001], [1.119, 6.868, 24.537], [6.373, 1.297, 22.719], [6.355, 9.67, 20.146], [2.772, 4.284, 20.062], [8.123, 1.614, 24.536], [10.477, 6.369, 19.532], [9.724, 0.484, 18.744], [6.559, 1.092, 19.289], [1.155, 5.344, 20.973], [1.122, 9.308, 24.474], [8.241, 4.454, 17.973], [8.124, 0.183, 23.002], [4.599, 10.477, 20.915], [8.15, 10.132, 20.932], [5.243, 5.982, 18.86], [2.874, 2.762, 24.111], [4.255, 8.162, 13.567], [5.665, 6.608, 14.202], [4.789, 0.071, 12.824], [2.847, 1.716, 13.436], [2.498, 9.592, 12.856], [2.655, 7.79, 15.354], [9.159, 8.047, 19.244], [9.557, 6.116, 17.724], [9.42, 9.482, 12.934], [9.076, 5.444, 13.35], [5.521, 0.05, 15.98], [3.205, 8.013, 20.505], [7.436, 2.746, 17.276], [0.588, 5.678, 15.15], [10.429, 9.322, 14.88], [2.95, 9.741, 19.188], [8.697, 4.578, 15.808], [3.219, 9.385, 17.004], [5.901, 0.137, 12.028], [2.385, 5.582, 16.518], [9.321, 1.43, 16.204], [7.781, 2.595, 14.905], [6.54, 4.329, 19.363]]}, "structure_after_r2SCAN": {"cell_angstrom": [10.5, 10.5, 30.0], "elements": "O O Si O Si O O O O O Si Si O O O O O O O Si O O Si O O O O O Si O O O O Si O Si O Si O O Si O O O Si O O O Si O Si Si Si Si Si O O O O O O O O O Si Si Si Si O Si O Si Hf O O O Hf Hf O O O O O O Hf Hf O O O O O O O O O O O O O O O Hf Hf O O Hf Hf O O Hf Hf O O O Hf O O Hf Hf Hf O Hf O O O O O Hf O O Hf Hf O Hf O O O O Hf Hf O O Hf Hf Th O O O O O O O O O B Th O O Th O O Th B Th O Th O", "tags": "00010011011110000011101100110101000001010110010010111111110011111000000011221221212122212111122122222211211112222122112211212112221121111212111211111111111111111111111", "positions_angstrom": [[3.497, 2.172, 6.558], [4.709, 10.22, 8.885], [0.591, 2.062, 8.92], [7.49, 2.599, 9.596], [2.102, 1.363, 6.568], [1.678, 7.81, 5.46], [8.435, 1.51, 12.891], [4.181, 4.843, 12.977], [9.574, 1.588, 8.576], [8.78, 0.323, 10.629], [6.788, 3.962, 10.057], [1.571, 2.233, 14.024], [5.406, 3.758, 10.875], [1.025, 2.388, 5.902], [9.637, 4.157, 6.651], [4.038, 8.484, 6.112], [7.383, 0.137, 8.527], [5.687, 0.768, 6.718], [4.711, 8.297, 11.121], [4.071, 4.532, 11.404], [10.543, 4.7, 10.997], [10.448, 8.305, 9.193], [4.638, 1.002, 9.884], [0.912, 3.34, 12.998], [1.365, 6.654, 7.84], [8.922, 6.267, 8.271], [7.845, 4.665, 11.072], [2.298, 7.822, 10.106], [2.509, 8.99, 6.218], [1.73, 2.816, 15.524], [2.26, 10.498, 5.693], [3.352, 0.889, 10.854], [4.19, 7.248, 8.488], [8.236, 1.189, 9.395], [9.948, 6.637, 5.925], [6.011, 10.142, 7.859], [7.526, 5.428, 6.231], [3.902, 7.402, 10.095], [5.747, 3.474, 6.632], [9.12, 6.835, 10.957], [4.978, 2.168, 7.172], [5.904, 7.775, 19.715], [0.643, 0.947, 13.899], [4.911, 2.234, 8.815], [9.001, 5.64, 6.779], [1.355, 7.984, 20.162], [5.216, 6.1, 6.592], [1.629, 1.094, 8.116], [1.117, 3.515, 11.417], [0.963, 3.523, 8.28], [9.187, 5.31, 11.679], [9.461, 7.118, 9.474], [3.307, 0.486, 12.467], [5.495, 5.069, 14.011], [9.888, 5.774, 14.8], [2.665, 3.796, 11.071], [3.987, 5.871, 10.537], [2.745, 1.563, 18.037], [6.573, 4.87, 8.685], [2.074, 9.091, 7.77], [5.123, 0.637, 16.533], [5.947, 0.896, 10.848], [4.768, 5.286, 15.44], [0.748, 2.206, 10.516], [8.55, 0.063, 12.222], [6.244, 4.941, 7.078], [4.938, 7.596, 7.12], [1.471, 7.997, 8.766], [6.199, 8.6, 7.392], [1.042, 6.544, 6.241], [1.518, 5.007, 5.958], [0.704, 3.779, 6.677], [10.452, 3.292, 20.242], [1.604, 10.32, 16.273], [6.793, 6.474, 22.451], [10.293, 3.951, 22.261], [6.741, 2.701, 20.152], [8.543, 5.358, 22.743], [8.539, 9.237, 24.196], [9.423, 9.476, 16.374], [6.793, 3.949, 22.259], [8.682, 2.501, 20.536], [3.292, 6.473, 22.452], [7.356, 6.231, 17.41], [5.042, 5.359, 22.743], [1.541, 0.111, 22.728], [8.546, 6.798, 24.263], [10.488, 3.308, 18.179], [10.292, 1.23, 22.443], [4.157, 7.288, 17.783], [7.443, 9.271, 17.977], [9.346, 7.26, 15.16], [4.274, 4.583, 18.062], [5.04, 9.238, 24.2], [5.043, 6.798, 24.266], [1.574, 0.125, 20.678], [6.79, 9.202, 22.247], [5.041, 3.984, 24.212], [10.293, 6.476, 22.441], [5.04, 1.543, 24.257], [10.293, 9.204, 22.245], [6.793, 7.948, 23.833], [8.389, 0.613, 17.411], [5.606, 9.309, 15.175], [3.292, 9.199, 22.246], [8.739, 7.767, 17.15], [0.958, 1.686, 17.115], [4.622, 2.645, 20.14], [7.026, 9.878, 12.346], [1.541, 5.359, 22.742], [10.293, 7.946, 23.828], [1.543, 3.985, 24.214], [1.542, 1.542, 24.259], [1.911, 2.67, 20.22], [3.292, 7.948, 23.834], [3.292, 1.225, 22.441], [7.277, 0.541, 15.551], [3.239, 1.075, 19.862], [10.292, 2.692, 23.841], [6.792, 2.691, 23.839], [6.497, 3.833, 13.953], [10.433, 9.608, 20.027], [8.541, 3.984, 24.215], [9.425, 5.056, 19.847], [3.291, 3.949, 22.258], [4.632, 5.61, 20.468], [2.073, 5.711, 18.446], [5.041, 0.109, 22.727], [1.538, 6.797, 24.263], [6.792, 1.226, 22.445], [6.782, 9.622, 19.889], [3.235, 4.248, 19.795], [8.542, 1.542, 24.261], [10.89, 6.384, 19.325], [10.204, 0.514, 18.542], [6.952, 1.034, 19.051], [1.468, 5.145, 20.696], [1.541, 9.237, 24.199], [8.677, 4.491, 17.79], [8.542, 0.112, 22.728], [4.998, 10.38, 20.631], [8.576, 10.103, 20.668], [5.669, 5.981, 18.53], [3.292, 2.691, 23.837], [4.676, 8.187, 13.468], [6.076, 6.511, 13.535], [4.9, 0.136, 12.826], [2.997, 1.82, 13.317], [2.616, 9.633, 12.968], [3.064, 7.847, 15.181], [9.62, 8.067, 19.007], [10.04, 6.147, 17.496], [9.554, 9.48, 12.81], [9.308, 5.408, 13.248], [6.02, 0.034, 15.726], [3.616, 7.945, 20.215], [7.901, 2.745, 17.151], [0.989, 5.762, 14.886], [10.86, 9.382, 14.59], [3.288, 9.667, 18.924], [9.124, 4.599, 15.657], [3.644, 9.504, 16.763], [5.985, 0.152, 11.99], [2.823, 5.655, 16.311], [9.744, 1.47, 16.055], [8.17, 2.622, 14.79], [6.932, 4.349, 19.114]]}, "run_times": ["melt and quench of 2 cells with the learned potential PET-MAD, 64 runs (167 atoms): 2,367 to 5,486 s each on 4 vCPUs (AMD EPYC, Intel Xeon).", "r²SCAN relaxation, 128 runs (167 atoms): 151 to 1,305 s each on 16 vCPUs (AMD EPYC, Intel Xeon).", "HSE06 single point, 4 runs (167 atoms): 779 to 1,494 s each on 16 vCPUs (AMD EPYC, Intel Xeon)."]}